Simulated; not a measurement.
{"formula": "CuAlGeS4", "space_group": "I-4", "property": "point defect", "of": {"defect": "Si on Al's site"}, "method": {"name": "DD-RSH-CAM supercell at one k-point, with the atoms held where r²SCAN left them after a search in PBEsol, and corrected for its size", "program": "VASP 6.6.1, with our DFT code for the band gap and the permittivities, and pydefect 0.10.1 for the correction", "known_error": "Seventeen donors' levels were 0.19 eV from measured ones on average, but the six deeper than 0.1 eV were 0.4 off and the worst 1.7."}, "notes": ["Charges from +1 to −3 were calculated, in a supercell of 56 atoms whose images lie 10.7 Å apart. There, at one mean-value k-point, away from Γ, VASP relaxed 17 defect structures with PBEsol, and then, with r²SCAN, the best at each charge that the defect held. A relaxation stops, often at its first step in the second functional, once it is predicted to gain under 4 meV more in the first or 8 meV in the second, and that gain is counted. One that runs out of steps may have up to 50 meV left. The size correction (after Kumagai and Oba) uses a static permittivity of 7.8 to 9.2 by axis.", "Only the nearest neighbours are listed, so longer bonds may be left out.", "The remaining notes are on the crystal's structure and ground state.", "r²SCAN puts Cu's and Ag's filled d levels too high, so such a compound's gap is typically 0.6 to 1.1 eV too narrow, and can close."], "caution": "Some of these results are doubtful; see the notes after them.", "structure": {"cell": {"a": 5.338, "c": 10.031}, "sites": [["Cu", "2a", 0, 0, 0], ["Al", "2b", 0, 0, 0.5], ["Ge", "2c", 0, 0.5, 0.25], ["S", "8g", 0.2452, 0.2498, 0.3719]], "relaxed_in": "r²SCAN", "starting_structure": "a calculated one, made by putting other elements into a structure from the Materials Project or the Crystallography Open Database and relaxing it with the learned potential PET-OMat"}, "values": {"host_band_gap_eV": 3.67, "stable_charges": [1, -1, -3], "further_charges_may_be_stable": true, "transition_levels": [{"charges": "+1/-1", "above_valence_band_eV": 2.87, "below_conduction_band_eV": 0.8}, {"charges": "-1/-3", "above_valence_band_eV": 3.46, "below_conduction_band_eV": 0.22}]}, "ground_state": {"method": "r²SCAN", "program": "our DFT code", "energy_above_hull_meV_per_atom": 0, "magnetic_order": "none"}, "notes_on_the_results": {"notes": ["VASP then ran DD-RSH-CAM on six of the defect's structures and on the perfect cell, with the atoms held. Those are the states that were stable in r²SCAN or might become so, and the hybrid hasn't tested any other charge. The valence-band top is the perfect cell's highest level, moved by r²SCAN's step from its k-point to the true top, and the gap of 3.7 eV is DD-RSH-CAM's by our DFT code. DD-RSH-CAM's share of exact exchange falls from 100% at short range to 16% at long range, which is the inverse of the crystal's electronic permittivity, and is half way between at 0.4 Å. In our tests DD-RSH-CAM gives Cu₂O its measured gap, but makes those of CuCl, CuBr and CuI 0.5 to 0.8 eV too wide.", "As the Fermi level rises through the gap, the defect's charge goes from +1 to −1, then −3. (+1/−1) lies 2.87 eV above the valence-band top and 0.80 eV below the conduction-band bottom. It takes more than one electron at once, but there the charge 0 lies 0.01 eV higher, so near that a negative U isn't shown. (−1/−3) lies 3.46 eV above the valence-band top and 0.22 eV below the conduction-band bottom. It takes more than one electron at once, but there the charge −2 lies 0.01 eV higher, so near that a negative U isn't shown.", "Counting from the valence-band top, the study from r²SCAN's energies, in HSE06's gap of 3.0 eV, has (+1/0) at 2.12 eV; (0/−1) unsettled at 2.39 eV; (−1/−2) at 2.78 eV; (−2/−3) at 2.91 eV. That puts (+1/0) 0.85 eV, (−1/−2) 0.19 eV and (−2/−3) 0.06 eV below HSE06's conduction-band bottom. That study's energy at a charge of 0 isn't plain r²SCAN's, whose self-interaction tends to spread a carrier. The trapped electron's energy is taken from its orbital, as calculated in the same structure without that carrier. Not all of that study's levels are settled.", "At a charge of +1, it has 4 S at 2.16 Å, where Al had 4 S at 2.27 Å. At a charge of −1, it has 4 S at 2.06 to 2.21 Å, where Al had 4 S at 2.27 Å. At a charge of −3, it has 4 S at 2.04 to 2.21 Å, where Al had 4 S at 2.27 Å.", "At a charge of −1, DD-RSH-CAM leaves a force of 0.8 eV/Å, net of any in the perfect cell, on an atom, so that state might gain up to some tenths of an eV by relaxing. With self-interaction taken out, the study in r²SCAN traps an electron 0.85 eV from the conduction-band bottom, at a charge of 0. Methods can differ by half an eV or more on such a carrier, even on one structure.", "That near the conduction-band bottom, and at so high a charge, (−1/−3) may not lie in the gap at all, given the error of the correction for the cell's size.", "In the study in r²SCAN, the last electron at a charge of −3 is bound hardly more deeply, if at all, than one that traps itself in the perfect crystal, which gains perhaps 0.16 eV with its self-interaction avoided. So it may belong or pass to the host, and that charge may not be stable."]}, "run_times": {"this_property": ["Our DFT code, r²SCAN DFPT permittivity and Born charges with their ground state (7 atoms, 5×5×5 k-mesh, further k-points of its own for the field's response): 15 s on 16 vCPUs (AMD EPYC).", "Our DFT code, RPA@r²SCAN dielectric matrix at one q-point with its ground state (7 atoms, 4 k-points, 1,283 empty bands, 150 eV screening cutoff): 11 s on 16 vCPUs (AMD EPYC).", "Our DFT code, DD-RSH-CAM single point (7 atoms, 75 k-points): 20 s on 16 vCPUs (Intel Xeon).", "Our DFT code, DD-RSH-CAM's screened stand-in single point with band energies (7 atoms, 75 k-points, bands at 5 k-points): 95 s on 16 vCPUs (Intel Xeon).", "Our DFT code, r²SCAN single point (7 atoms, 75 k-points): 5 s on 4 vCPUs (AMD EPYC).", "Our DFT code, HSE06 single point with band energies (7 atoms, 75 k-points, bands at 5 k-points): 46 s on 16 vCPUs (AMD EPYC).", "Our DFT code, r²SCAN single point with band energies (7 atoms, 128 k-points, bands at 4 k-points): 8 s on 4 vCPUs (Intel Xeon).", "Our DFT code, r²SCAN DFPT Γ-point phonons, permittivity and Born charges with their ground state (7 atoms, 5×5×5 k-mesh, further k-points of its own for the field's response): 20 s on 16 vCPUs (AMD EPYC).", "pydefect, finite-size charge corrections, 26 runs: 1 to 3 s each on 4 vCPUs (AMD EPYC), summing to 63 s.", "Its runs, timed or not, include those on the perfect crystal, and the semilocal search for the defect's structures."]}}